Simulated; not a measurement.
{"formula": "Rb2HfF6", "space_group": "P-3m1", "property": "Bader charges", "method": {"name": "r²SCAN, with Bader's analysis of the density", "program": "our DFT code", "known_error": "In our tests on over 100 crystals, our DFT code's and VASP's mean charges of an element differed by 0.01 e in the median, and by about 0.3 e at most, in perchlorates, where our DFT code's match a calculation with all the electrons."}, "notes": ["A Bader charge is not an oxidation state: in a salt it's usually smaller, and in an alloy it also counts how the atoms share the space.", "Our own script averages the atoms' charges, and gives any maximum of the density on a bond between two like atoms of a non-metal or metalloid to those atoms.", "The values leave out spin–orbit coupling.", "The remaining notes are on the crystal's structure and ground state.", "The gap of a halide in r²SCAN is typically 25 to 35% too narrow, by our tests."], "values": {"mean_charges_e": {"Rb": 0.92, "Hf": 2.88, "F": -0.79}, "mean_basin_volumes_Å3": {"Rb": 24.7, "Hf": 9.7, "F": 15.8}}, "structure": {"cell": {"a": 6.106, "c": 4.773}, "sites": [["Rb", "2d", "1/3", "2/3", 0.3032], ["Hf", "1a", 0, 0, 0], ["F", "6i", 0.1584, 0.8416, 0.7698]], "relaxed_in": "r²SCAN", "starting_structure": "a measured one from the Crystallography Open Database"}, "ground_state": {"method": "r²SCAN", "program": "our DFT code", "energy_above_hull_meV_per_atom": 0, "magnetic_order": "none"}, "run_times": {"this_property": ["Our DFT code, r²SCAN single point with Bader charges (9 atoms, 252 k-points): 8 s on 4 vCPUs (AMD EPYC)."]}}